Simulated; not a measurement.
{"formula": "La4IrTe2S", "space_group": "P2/m", "property": "Bader charges", "method": {"name": "r²SCAN+rVV10, with Bader's analysis of the density", "program": "our DFT code", "known_error": "In our tests on over 100 crystals, our DFT code's and VASP's mean charges of an element differed by 0.01 e in the median, and by about 0.3 e at most, in perchlorates, where our DFT code's match a calculation with all the electrons."}, "notes": ["Sites are numbered by element in the order of the structure's list, and are given only where an element's atoms differ by 0.05 e or more.", "A Bader charge is not an oxidation state: in a salt it's usually smaller, and in an alloy it also counts how the atoms share the space.", "Our own script averages the atoms' charges, and gives any maximum of the density on a bond between two like atoms of a non-metal or metalloid to those atoms.", "Electrons between the atoms, as in an electride, count as an atom's unless the density has a maximum there.", "The values leave out spin–orbit coupling."], "structure": {"cell": {"a": 7.62, "b": 4.264, "c": 7.873, "beta": 109.45}, "sites": [["La", "2m", 0.2603, 0, 0.778], ["La", "2n", 0.2192, 0.5, 0.2057], ["Ir", "1a", 0, 0, 0], ["Te", "1f", 0, 0.5, 0.5], ["Te", "1g", 0.5, 0, 0.5], ["S", "1e", 0.5, 0.5, 0]], "relaxed_in": "r²SCAN+rVV10", "starting_structure": "a calculated one from the Alexandria database"}, "values": {"mean_charges_e": {"La": 1.55, "Ir": -2.1, "Te": -1.3, "S": -1.49}, "charges_of_unlike_sites_e": {"La1": 1.62, "La2": 1.48}, "mean_basin_volumes_Å3": {"La": 23.3, "Ir": 35.2, "Te": 41.6, "S": 29.7}}, "ground_state": {"method": "r²SCAN+rVV10", "program": "our DFT code", "energy_above_hull_meV_per_atom": 19, "magnetic_order": "none"}, "run_times": {"this_property": ["Our DFT code, r²SCAN+rVV10 single point with Bader charges (8 atoms, 384 k-points): 18 s on 16 vCPUs (AMD EPYC)."]}}